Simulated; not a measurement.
{"formula": "Cu2B2Se3S", "space_group": "C2", "property": "spin–orbit splittings at the band edges", "method": {"name": "r²SCAN with spin–orbit coupling", "program": "dft", "known_error": "In our tests on 11 semiconductors with no atom heavier than tellurium, r²SCAN's split-off energies were typically 5% under the measured ones (in Carrier and Wei, arXiv:cond-mat/0403409), while its gaps are usually too narrow, and its spin splittings have had only one test against measurement (Sakano et al., arXiv:1205.3005)."}, "notes": ["The bands, and so the gap, were made self-consistent with spin–orbit coupling, with no atom moved.", "Coordinates of k are in the reciprocal axes of the conventional cell.", "The remaining notes are on the crystal's structure and ground state.", "r²SCAN puts Cu's and Ag's filled d levels too high, so such a compound's gap is typically 0.6 to 1.1 eV too narrow, and can close."], "structure": {"cell": {"a": 10.737, "b": 5.263, "c": 5.166, "beta": 117.81}, "sites": [["Cu", "4c", 0.1166, 0, 0.8531], ["B", "4c", 0.1214, 0.4779, 0.3818], ["Se", "2a", 0, 0.6847, 0], ["Se", "4c", 0.2494, 0.233, 0.2929], ["S", "2b", 0, 0.29, 0.5]], "relaxed_in": "r²SCAN", "starting_structure": "a calculated one from the Open Quantum Materials Database"}, "values": {"r²SCAN_gap_without_the_coupling_eV": 1.66, "r²SCAN_gap_with_the_coupling_eV": 1.65, "valence_top_at": "near k = (0.06, 0, −0.03)", "conduction_bottom_at": "Γ", "valence_spin_splitting_meV": 20, "valence_spin_splitting_coefficient_α_eV_Å": 0.32, "conduction_spin_splitting_meV": 0, "conduction_spin_splitting_coefficient_α_eV_Å": "under 0.05"}, "ground_state": {"method": "r²SCAN", "program": "dft", "energy_above_hull_meV_per_atom": 43, "magnetic_order": "none"}, "notes_on_the_results": {"notes": ["Without the coupling, neither edge is a threefold level that lies clear of the other bands, so no split-off energy is given.", "Spins at the valence edge: the band's two branches lie 20 meV apart. The edge lies 0.044 Å⁻¹ from Γ, where time reversal makes them meet, and 4.1 meV higher than the band there. Near Γ they part by 2αk, with a linear coefficient α of 0.32 eV Å across [2 0 1] and next to nothing along it. The spins turn the opposite way to k as k goes round the point, in Dresselhaus's pattern. Their component along any one axis makes up at most 51% of their squared length, with each direction of k weighted by its splitting squared. By the same measure, Rashba's pattern makes up 8%.", "Spins at the conduction edge: the band's two branches lie within 1 meV of each other. Near Γ they have no splitting that is linear in k, or one with a coefficient under 0.05 eV Å."]}, "run_times": {"this_property": ["r²SCAN+SOC single point with band energies (8 atoms, 72 k-points, with a search for the band edges over many further k-points): 27 s on 16 vCPUs (AMD EPYC)."]}}